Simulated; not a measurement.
{"property": "adsorption energy", "adsorbate": "ZnEt2", "adsorbate_name": "diethylzinc", "adsorbate_formula": "C4H10Zn", "surface": "Ir(111), with a quarter layer of O in fcc hollows (2×2)", "series": ["Adsorption of ZnEt2 on metals with adsorbed O, changing the metal, with its usual cover of O"], "definition": "The energy of the slab with one adsorbate, less those of the relaxed clean slab and the free adsorbate, so that a negative one means binding. It has no zero-point, thermal or spin–orbit term.", "method": "Plane-wave PAW DFT, with a dipole correction and Gaussian smearing of 0.2 eV, extrapolated to none. r²SCAN+rVV10 relaxed the slabs at a cutoff of 570 eV with a shifted 2×2 mesh, and their energies are single points with a shifted 3×3 mesh. rev-vdW-DF2 and vdW-DF2 each relaxed the lowest structure and its references again, with no search of its own (so a looser form may be lower in it) and with the slab scaled to its own lattice, at 510 eV (570 for vdW-DF2). The free adsorbate is in a box, at Γ with 0.01 eV of smearing, relaxed from a conformer that the learned potential OrbMol chose. The DFT code's cutoffs are the middle of a smooth edge, and its single points have its search for lower electronic states. The slab's runs have no spin.", "slab": "The slab was cut from the bulk crystal, with 4 atomic layers. The lowest 2 are held at the bulk's places. Its cell has 64 Ir and 4 O, and one adsorbate on one side, which is 0.98 per nm².", "search": "The learned potential PET-MAD with D3 and another learned potential proposed poses from 240 starts and 48 further moves. DFT took a few steps in 20 trials, and went on to relax 15. The search was for the whole molecule, and didn't look for its reactions, whose products may lie much lower. Starts were put in contact, so a barrier may lie between the gas and a structure here.", "known_errors": "This sort of face wasn't checked against measurements. On others r²SCAN+rVV10 mostly bound small adsorbates too strongly, with mean errors of 23% for atoms, radicals and CO on bare metals, 31% for other molecules there and 41% on bare conducting compounds. Against the RPA on its own structures, on Cu, Ru, Mo and TiN, r²SCAN+rVV10 bound molecules more strongly by 0.42 eV on average (44%, in 38 cases), and atoms and radicals by 0.45 eV (12%, in 17). rev-vdW-DF2 did so by 21% and 13%. In 70 random cases, two searches that were at least as thorough as this one differed by over 0.05 eV in five (by up to 1.2 eV, or about 50%), and in a sixth only one of them found a minimum with the molecule whole. So a lower structure is missed in a few per cent or more. In 25 cases, 1.3 to 2 times the area moved the energy by 0.02 eV on average (1%), and 0.19 at most. On ten metallic faces two more held layers moved CO's and O's energies by 0.06 eV on average (2%), and by 0.13 at most. ", "adsorption_energy_eV": {"r²SCAN+rVV10": -1.41, "rev-vdW-DF2": -1.06, "vdW-DF2": -0.74}, "agreement": "The 3 functionals agree on the sign. They span 0.67 eV, or 48% of r²SCAN+rVV10's value.", "lower_product_from_another_start": {"about": "So in r²SCAN+rVV10 the whole adsorbate is at best metastable. The barrier to this wasn't calculated and may be high, and other products may lie lower.", "binding": "It is split into C2H5Zn (bonded to the surface's Ir) and C2H5 (bonded to the surface's Ir). Within the adsorbate 1 Zn–C bond opened.", "energy_from_the_same_zero_eV": {"r²SCAN+rVV10": -2.78, "rev-vdW-DF2": -2.39, "vdW-DF2": -1.7}}, "log10_of_the_desorption_rate_per_s": {"about": "Only an estimate, which takes the binding energy for the barrier. Its prefactor of 1e16 per second is assumed, and could be off by two or three powers of ten. Each 0.1 eV of error in the energy is about another, and r²SCAN+rVV10 mostly binds too strongly, so the true rate is probably higher, and may lie outside the range. A reaction may come first.", "150 °C": {"r²SCAN+rVV10": -1, "range_over_the_functionals": [-1, 7]}, "300 °C": {"r²SCAN+rVV10": 4, "range_over_the_functionals": [4, 9]}}, "in_r²SCAN+rVV10": {"geometry": {"about": "A bond here is a distance within 0.4 Å of the sum of two covalent radii, or 0.3 Å with H.", "binding": "2 of its H are each bonded to 1 Ir of the surface; its Zn is bonded to 1 O of the surface.", "bonds_to_the_surface": {"adsorbate H (which had bonds to 1 C) to surface Ir": {"ang": [1.88, 1.97], "bond_index_ICOBI": [0.1, 0.08]}, "adsorbate Zn (which had bonds to 2 C) to surface O (which had bonds to 3 Ir)": {"ang": [2.27], "bond_index_ICOBI": [0.06]}}, "height_of_its_lowest_C_over_the_outermost_O_ang": 1.48, "its_most_changed_bonds_free_and_adsorbed_ang": {"Zn–C": [[1.93, 1.987], [1.93, 1.957]], "C–H": [[1.096, 1.152], [1.092, 1.143], [1.096, 1.091], [1.092, 1.089]], "C–C": [[1.534, 1.513], [1.534, 1.515]]}, "angles_free_and_adsorbed_deg": {"at its bonded Zn": [[179.8], [163.9]]}, "largest_move_in_the_slab_but_for_H_ang": {"O": 0.05}, "shortest_distance_to_its_periodic_images_ang": 2.88}, "parts_of_the_energy_eV": {"straining_the_slab": 0.08, "straining_the_adsorbate": 0.41, "between_its_periodic_images_without_the_slab": -0.01, "joining_the_two_in_those_shapes": -1.89}, "rVV10's_term_within_the_whole_eV": -0.67, "bader_charges_e": {"net_on_the_adsorbate's_atoms": 0.32, "at_its_closest_bonds_before_and_after": {"adsorbate H (which had bonds to 1 C)": [-0.03, -0.05], "surface Ir": [-0.06, -0.01], "adsorbate Zn (which had bonds to 2 C)": [0.78, 0.87], "surface O (which had bonds to 3 Ir)": [-0.83, -0.93]}}, "dipole_of_the_free_adsorbate_debye": 0.04, "work_function_clean_and_covered_eV": [5.76, 4.89], "d_band_centre_of_the_clean_site_from_the_fermi_level_eV": {"Ir": -2.27}, "other_relaxed_structures": [{"binding": "2 of its H are each bonded to 1 Ir of the surface.", "closest_bonds": ["adsorbate H (which had bonds to 1 C) to surface Ir, 1.97 Å", "adsorbate H (which had bonds to 1 C) to surface Ir, 2.00 Å"], "energy_from_the_same_zero_eV": -1.28}], "structure": {"about": "In Å, from the slab's nearest atom, with z along the outward normal.", "cell_ang": [[10.844, 0.0, 0.0], [-5.422, 9.391, 0.0], [0.0, 0.0, 32.0]], "adsorbate": ["Zn 1.04 -2.13 3.01", "C 2.82 -4.52 2.98", "C 1.83 -3.74 3.81", "H 3.00 -5.54 3.33", "H 2.39 -4.71 1.94", "H 3.78 -4.02 2.85", "H 2.32 -3.43 4.74", "H 0.98 -4.37 4.08", "C -0.71 0.35 3.64", "C 0.31 -0.31 2.72", "H -0.28 0.47 4.63", "H -1.00 1.34 3.29", "H -1.62 -0.25 3.73", "H -0.23 -0.61 1.76", "H 1.17 0.34 2.53"], "nearest_atoms_of_the_slab": ["Ir 0.00 0.00 0.00", "Ir 2.70 -4.69 -0.01", "O -0.01 -3.12 1.27", "O 2.71 1.57 1.24", "O 5.42 -3.13 1.24", "O -2.71 1.57 1.23", "Ir -1.43 -2.32 0.00", "Ir 1.42 -2.31 0.00", "Ir 2.73 -0.05 0.01", "Ir -0.01 -4.75 0.01", "Ir -2.73 -0.06 0.02", "Ir 1.29 -7.01 0.02", "Ir 1.30 2.39 0.03", "Ir 4.02 -2.30 0.02", "Ir 5.43 -4.75 0.02", "Ir -1.30 2.39 0.03"]}}, "as_the_other_functionals_relaxed_it": {"rev-vdW-DF2": {"lattice_longer_by_percent": 0.6, "binding": "1 of its H is bonded to 1 Ir of the surface.", "bond_from_its_H_to_Ir_ang": 1.93}, "vdW-DF2": {"lattice_longer_by_percent": 4.0, "binding": "Its H is near enough to the surface's Ir for a long or partial bond.", "distance_from_its_H_to_Ir_ang": 2.17}}, "orbital_levels_from_the_vacuum_eV": {"about": "An empty level within 1.2 eV of the vacuum is left out.", "r²SCAN+rVV10": {"free_adsorbate": {"highest_filled": -5.64}}}, "runs_below": "They are those on the slab with its adsorbate, and any that ran out of memory. The references' had like inputs, and are left out with their warnings. The first steps were stopped after six on purpose, which the DFT code can call a failure.", "run_times": ["run in the DFT code that needed more memory: 34 s on 8 vCPUs (AMD EPYC).", "relaxations with a learned potential, and not DFT (83 atoms): 47 s on one shared H100.", "search for poses with the learned potential PET-MAD-S 1.6.0 and D3 (83 atoms): 898 s on 16 vCPUs (Intel Xeon).", "r²SCAN+rVV10 first steps from several poses in the DFT code, 6 runs (83 atoms): 1,053 to 1,805 s each on 8 vCPUs (AMD EPYC, Intel Xeon).", "r²SCAN+rVV10 relaxation, 15 runs (83 atoms): 394 to 2,353 s each on 8 vCPUs (AMD EPYC, Intel Xeon).", "r²SCAN+rVV10 single point, 3 runs (83 atoms): 292 to 832 s each on 16 vCPUs (AMD EPYC, Intel Xeon).", "rev-vdW-DF2 relaxation, 2 runs (83 atoms): 307 to 543 s each on 8 vCPUs (AMD EPYC).", "rev-vdW-DF2 single point, 2 runs (83 atoms): 68 to 111 s each on 16 vCPUs (AMD EPYC, Intel Xeon).", "vdW-DF2 relaxation, 2 runs (83 atoms): 377 to 1,250 s each on 8 vCPUs (AMD EPYC, Intel Xeon).", "vdW-DF2 single point, 2 runs (83 atoms): 98 to 431 s each on 16 vCPUs (AMD EPYC, Intel Xeon)."]}